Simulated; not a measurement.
{"defect": "Ga in place of Al", "place": "4.4 Å into the amorphous Al₂O₃ from interface 2, amorphous In₃GaZn₂O₈ over amorphous Al₂O₃", "stack": "amorphous Al₂O₃ on amorphous In₃GaZn₂O₈", "series": ["Ga on the Al site of amorphous Al₂O₃ in a stack of amorphous Al₂O₃ on amorphous In₃GaZn₂O₈, by its depth at interface 2, amorphous In₃GaZn₂O₈ over amorphous Al₂O₃"], "model": "The clean cell has 270 atoms and is 11.0 × 11.0 Å in the plane. It repeats 15 Å of amorphous In₃GaZn₂O₈ and 12 Å of amorphous Al₂O₃, with no vacuum. The periodic stack has 15 Å of amorphous In₃GaZn₂O₈ and 12 Å of amorphous Al₂O₃, with two abrupt interfaces and no hydrogen. Both glasses were melted and quenched together, with walls to keep their cations from mixing, on the learned potential NEP89, and then annealed on the learned potential PET-MAD, while a restraint kept the layers from polarising along the normal. This one was chosen from 8 that r²SCAN relaxed, by their energies, gaps, built-in fields and odd coordinations. It was quenched as InGaZnO₄, and In then replaced half of the Ga, evenly in depth and on the sites with more neighbours. r²SCAN aged it by keeping whichever of 882 local disturbances lowered it, and relaxed its atoms and its period at a fixed area. The glass rearranged on that replacement, with atoms moving by up to 2.1 Å, so a site may have other neighbours than in the InGaZnO₄ stack. It is one model of many possible local structures.", "method": "Plane-wave PAW DFT in our DFT code, with waves that fade out about a cutoff of 510 eV and end at 561, the one k-point (¼, ¼, ¼) and 0.01 eV of Gaussian smearing. The meta-GGA r²SCAN and the screened hybrid HSE06 each relaxed all the atoms, at a fixed lattice. The learned potential PET-MAD, which knows no charge, relaxed 42 starts near this site and proposed 12 forms. Rough neutral single points, and then the relaxed states' orbitals, suggested which charges could be stable with the Fermi level between about -0.3 and 3.9 eV on HSE06's scale below. No charge past ±4 was tried, nor past ±2 in a cell that differs from the clean one only by an O atom or an added H. r²SCAN relaxed the likeliest forms, and some that were built by rule, with the charge 0 or −1. In each charge that it held, it also relaxed any new form among the lowest two that another learned potential found from those forms and 32 or more distortions. That search had two rounds, whose starts and forms are counted together, repeats included. The second had more and other distortions, and handed up to twice as many forms to r²SCAN. HSE06 relaxed the lowest of them and further starts, with the charge 0 or −1. Each charge's lowest state was then solved again, in every functional, with a free spin and a search for lower electronic states. A charge counts only if it stays at the defect. Its periodic images are removed by this study's own solution of Komsa and Pasquarello's model, with a Gaussian charge and a fitted dipole between layers of calculated permittivity, lined up at the far atoms. As a check, HSE06 relaxed each state again in a cell of twice the area, without that search. A layer's band edges are calculated apart, in the same functional on a k-mesh, and lined up by the potential at its inner atoms. They are the bulk material's, and lack a thin layer's confinement, though a monolayer's are those of the lone sheet. A crystal's have r²SCAN's shift from spin–orbit coupling, which nothing else has, and a glass's lie in the tails of its bands. No energy has vibrations or temperature.", "known_errors": "Against 10 measured levels of dangling bonds at Si and SiC under SiO₂, HSE06 was 0.58 eV off on average (28% of the gap). That failed our check, as it did no better between like cases than predicting no change. On Si its +1/0 levels were on average 0.31 eV too low (28%), and its 0/−1 levels 0.13 eV too high (12%). On SiC those of a C adatom over a second-layer C, which may not be the measured centre, were 2.01 eV too high (62%). Against 46 measured levels of main-group defects in bulk crystals, placed in the middle of such stacks' channels, HSE06 gave a value for 43, and was 0.13 eV off on average (7% of the gap). That missed our marks, but beat predicting no change between like cases. Against 24 measured levels of transition metals placed likewise, HSE06 was 0.18 eV off on average (13% of the gap). That passed our check. Against 9 measured levels in insulators, which are less surely assigned, HSE06 gave a value for 7, and was 0.54 eV off on average (8% of the insulator's calculated gap), mostly too low. That missed our marks, but beat predicting no change between like cases. Against 36 measured valence offsets at insulators, HSE06 was 0.73 eV off on average (36% of their size), mostly too low. That missed our marks, but beat predicting no change between like cases. HSE06's isotropic hyperfine couplings were a median of 22% from 9 measured ones. That missed our marks, but beat predicting no change between like cases. A 4×4 k-mesh moved r²SCAN's formation energies of seven defects by up to 0.03 eV (about 1%) in a stack on Si that is 12 Å wide, and a Si vacancy's by 0.18 eV (about 5%) in one of 11 Å. The search for forms had one round unless the method says two, and it can miss a lower one, above all in a glass. After one round, a harder search put some charge over 0.1 eV lower in r²SCAN in 18 of 70 random defects, by 0.55 eV on average (19% of those formation energies) and up to 1.3. After two, a third round did so in 8 of 50 others, by 0.47 eV on average (23% of those formation energies) and up to 1.0. A state with fewer than two unpaired electrons had our DFT code's light search for lower electronic states, and its standard one lowered none of 180 such states. In 139 defects, VASP's r²SCAN levels on the same structures differed by 0.02 eV on average (0.8% of the first layer's HSE06 gap).", "notes": ["None of the other charges that were tried gave HSE06 a deep level in that range. This cell can't show a shallow level.", "The defect may have further levels in its own layer's wider gap, since a charge whose orbital lies in the bands of amorphous In₃GaZn₂O₈ can't be kept on it here."], "conventions": "Edges, levels and orbitals count from each functional's own valence edge of amorphous In₃GaZn₂O₈, where that layer comes nearest to the defect. A formation energy has the Fermi level there, and exchanges atoms with α-Ga and fcc Al. A solid element has its r²SCAN structure, a dense k-mesh, and no spin unless it's Cr, Mn, Fe, Co or Ni. A hybrid's energy for a metal is a doubtful zero, as the program often warned there of an unstable state, and its search lowered Co and Ni by 0.1 to 0.3 eV an atom. Atoms keep their numbers in the clean stack. The near atoms' places count from the defect's centre, with z across the layers. Each is at its periodic image nearest that, so a bond may cross the cell's edge. An IAO charge is an atom's charge in our DFT code's intrinsic atomic orbitals.", "the_site_in_the_clean_stack_in_HSE06": {"atoms": [{"atom": "Al151", "bonds_angstrom": ["O 1.812", "O 1.816", "O 1.831", "O 1.864", "O 1.990"], "iao_charge": 1.32}]}, "band_edges_eV": {"HSE06": {"amorphous In₃GaZn₂O₈": {"valence": 0.0, "conduction": 2.26}, "amorphous Al₂O₃": {"valence": -0.29, "conduction": 5.15}}, "HISS": {"amorphous In₃GaZn₂O₈": {"valence": 0.0, "conduction": 3.19}, "amorphous Al₂O₃": {"valence": -0.38, "conduction": 6.12}}, "TASK": {"amorphous In₃GaZn₂O₈": {"valence": 0.0, "conduction": 2.07}, "amorphous Al₂O₃": {"valence": -0.41, "conduction": 5.71}}, "r²SCAN": {"amorphous In₃GaZn₂O₈": {"valence": 0.0, "conduction": 1.18}, "amorphous Al₂O₃": {"valence": -0.29, "conduction": 4.09}}}, "lowest held charges as the Fermi level rises through the gap of amorphous In₃GaZn₂O₈": {"HSE06": ["0"], "HISS": ["0"], "TASK": ["0"], "r²SCAN": ["0"]}, "charge_states": [{"charge": "0", "formation_energy_eV": {"HSE06": 2.96, "HISS": 3.11, "r²SCAN": 3.04}, "in_HSE06": {"net_spin_moment_mu_B": 0, "atoms": [{"atom": "Ga271", "bonds_angstrom": {"O217": 1.85, "O236": 1.854, "O139": 1.916, "O125": 1.978, "O73": 2.069}, "iao_charge": 1.17}], "new_bonds_angstrom": {"O73–Ga271": 2.07, "O125–Ga271": 1.98, "O139–Ga271": 1.92, "O217–Ga271": 1.85, "O236–Ga271": 1.85}, "largest_move_of_a_host_atom_angstrom": {"within 5 Å": 0.52, "beyond": 0.1}, "included_correction_for_periodic_images_eV": -0.01, "near_atoms_angstrom": {"Ga271": [0.0, 0.0, 0.0], "O217": [1.1, -1.18, -0.9], "O236": [1.24, 1.36, 0.21], "O139": [-1.42, 0.91, 0.91], "O125": [-1.47, -0.74, -1.1], "O73": [0.18, -0.78, 1.91], "Al166": [-0.83, 0.54, 2.51], "O233": [-0.39, 2.08, -1.71], "Al175": [-2.03, -2.04, -0.07], "O255": [-0.62, -2.93, 0.53], "Al174": [2.3, -0.62, -2.1], "Al141": [-1.16, 2.99, -0.32], "Al161": [1.34, -2.9, -0.5], "Al150": [1.4, 2.51, -1.48], "Al160": [1.59, -1.69, 2.4], "O270": [1.9, 1.08, -2.53], "Al142": [-3.26, 0.68, 0.64]}}, "change of HSE06's formation energy in a cell of twice the area, eV": -0.01, "higher_forms_without_the_electronic_search": {"r²SCAN": [{"eV_higher": 0.56, "net_spin_moment_mu_B": 0, "new_bonds_angstrom": {"O73–Al191": 2.03, "O123–Al166": 1.8, "O125–Ga271": 1.92, "O139–Ga271": 1.93, "O217–Ga271": 1.88, "O233–Ga271": 2.11, "O236–Ga271": 1.85}, "broken_bonds_angstrom": {"O123–Al142": 2.71, "O124–Al152": 2.55, "Al166–O208": 3.2}}]}}], "to_add_to_HSE06's_formation_energies_eV": {"with Al from amorphous Al₂O₃ that is in equilibrium with the element O": -7.49}, "charges_tried_and_not_held": {"HSE06": {"−1": "an electron lay in the stack's own empty states, wholly or in part"}, "r²SCAN": {"−1": "an electron lay in the stack's own empty states, wholly or in part"}}, "agreement_of_the_functionals": {"formation_energies_of_one_sign": "1 of 1"}, "run_times": ["r²SCAN relaxation in our DFT code, 8 runs (270 atoms): 64 to 1,345 s each on 16 vCPUs (AMD EPYC, Intel Xeon).", "search of the defect's forms with the learned potential PET-MAD, 2 runs (270 atoms): 386 to 436 s each on 16 vCPUs (AMD EPYC).", "r²SCAN single point with a search for lower states in our DFT code, 2 runs (270 atoms): 129 to 313 s each on 16 vCPUs (AMD EPYC, AMD EPYC 9755).", "r²SCAN rough single points on the proposed forms in our DFT code, 2 runs (270 atoms): 120 to 374 s each on 16 vCPUs (Intel Xeon).", "relaxations with a learned potential, and not DFT, 2 runs (270 atoms): 9 to 14 s each on one shared H100.", "HSE06 relaxation in our DFT code, 2 runs (270 to 540 atoms): 25 to 32 s each on one H200.", "HSE06 single point with a search for lower states in our DFT code, 2 runs (270 atoms): 598 to 652 s each on 32 vCPUs (AMD EPYC).", "HSE06 relaxation in our DFT code (270 atoms): 478 s on 16 vCPUs (AMD EPYC).", "HSE06 relaxation in our DFT code (270 atoms): 967 s on 32 vCPUs (AMD EPYC 9755).", "HISS single point with a search for lower states in our DFT code, 2 runs (270 atoms): 909 to 1,414 s each on 32 vCPUs (AMD EPYC 9755, Intel Xeon).", "TASK single point with a search for lower states in our DFT code, 2 runs (270 atoms): 136 to 182 s each on 16 vCPUs (AMD EPYC).", "HSE06 relaxation in our DFT code (540 atoms): 47 s on one H100."]}